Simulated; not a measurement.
{"property": "binding energies and charge levels of a defect pair", "host": "silicon", "formula": "Si", "space_group": "Fd-3m", "defect": "Bi on a site of Si next to an interstitial N", "symbol": "Bi_Si–N_i", "method": "The defects' values and the gaps are calculated by DFT, and not measured. The main ones are the hybrid HSE06's, with r²SCAN's beside them where those were obtained. The program is the DFT code, a plane-wave PAW code, at 420 eV, with one mean-value k-point in each supercell. In every functional the cell is held at r²SCAN's lattice, and the host's sites and the distances between them are r²SCAN's. At each charge r²SCAN relaxed many starts in the small cell (sites, bonds made or broken, spins and random moves), and the best of those in the main cell. HSE06 then relaxed the best few at the charges that might be stable, with further starts where a carrier might settle on one atom. In the main cell the lowest states' energies add r²SCAN's change from that k-point to a 2×2×2 mesh. Charged cells have Kumagai and Oba's correction (Phys. Rev. B 89, 195205), by our own code, with the static permittivity. Band edges are the perfect crystal's in the same functional, a hybrid's from a coarse mesh plus r²SCAN's change to a fine one, and they aren't shifted to the measured gap. As a check of the size, r²SCAN's lowest structures were relaxed again in the large cell. There is no spin–orbit coupling, dispersion term or vibrational energy. Each run's spin is collinear and fixed. Open shells with no net spin were tried only on dangling bonds in a covalent crystal, or where some moments had turned over by themselves. Holes on separate anions were mostly tried only with parallel spins, so their net spin is undecided.", "known_error": "Against 60 measured levels of pairs, most of them in Si and none a deep one in an oxide, this method's HSE06 missed by 0.09 eV on average and by at most 0.42, so close levels or spins may be in the wrong order, and 14 of the 60 came out metastable or at or beyond a band's edge. Against 18 measured binding energies HSE06 missed by 0.21 eV on average and by at most 0.74, nearly always binding too strongly. Other functionals' values weren't checked against measurements. Levels in wide-gap oxides and nitrides are probably less sure, since they move with the share of exact exchange. The large cell moved about 95% of r²SCAN's levels and bindings by 0.09 eV or less, though it tends to move a layered host's further. Searching 61 defects again, with three times the random moves, found a lower state in HSE06 for 5 of them, by 0.2 to 0.5 eV, and at 7 of 183 stable charges.", "definitions": "The two parts are nearest neighbours of their kinds of site, and an interstitial lies beside its partner or on an atom beside it. A binding energy is the separate parts' energy less the pair's, so it's positive where they attract. At a fixed charge the parts share it in the cheapest way that their counted states allow, which may leave a hole (h⁺) or an electron (e⁻) to the crystal. At a given Fermi level each has its own stable charge, and electrons come and go at that level. A neutral defect is the lowest of its neutral state and its charged ones with their carriers given to the crystal, at the band's edge or self-trapped. Each charge has the lowest sites, shape and spin that were found for it, so a level may join states on unlike sites. Levels are thermodynamic. Stable charges, structures and unlabelled values are HSE06's. A level at or just beyond an edge is of a localised state, and may lie inside the real gap, above all where HSE06's is too narrow. Another functional's values are for the same charges, from its own valence band, and may lie outside its own gap. They're left out where no such state was obtained in it, or its lowest isn't counted. A state isn't counted if a carrier has over 30% of its weight spread on the far half of the atoms, so shallow, hydrogen-like levels are missing, and such a donor or acceptor shows as charged across the gap. Nor is one in which the host breaks down at an extreme charge, by joining its anions with more holes than the parts bring or by further atoms leaving their sites, though most that have a milder charge's shape do count, as do most pairs with v_O at +2. Such states weren't searched in full. A state's energy is its cell's less the perfect cell's, with its electrons exchanged at the valence band's top and no reservoir for its atoms. Its nearest atoms are in Å from its middle. An atom's moment is the spin in its share of the cell, which can be a neighbour's dangling bond's. A small v is a vacancy.", "notes_with_values_in_HSE06_unless_they_name_another_method": [], "band_gap_eV": {"HSE06": 1.14, "r2SCAN": 0.77}, "binding_energies": {"at_fixed_charge": [{"reaction": "Bi_Si(+1) + N_i(+1) → Bi_Si–N_i(+2)", "binding_eV": {"HSE06": 0.16, "r2SCAN": 0.21, "r2SCAN_in_the_large_cell": 0.22}}, {"reaction": "Bi_Si(+1) + N_i(0) → Bi_Si–N_i(+1)", "binding_eV": {"HSE06": 0.5, "r2SCAN": 0.53, "r2SCAN_in_the_large_cell": 0.53}}, {"reaction": "Bi_Si(+1) + N_i(-1) → Bi_Si–N_i(0)", "binding_eV": {"HSE06": 1.01, "r2SCAN": 0.96, "r2SCAN_in_the_large_cell": 0.95}}], "by_fermi_level_in_HSE06": [{"fermi_level": "the valence band's top", "reaction": "Bi_Si(+1) + N_i(+1) → Bi_Si–N_i(+2)", "binding_eV": {"HSE06": 0.16}}, {"fermi_level": "mid-gap", "reaction": "Bi_Si(+1) + N_i(0) + e⁻ → Bi_Si–N_i(0)", "binding_eV": {"HSE06": 0.72}}, {"fermi_level": "the conduction band's bottom", "reaction": "Bi_Si(0) + N_i(-1) → Bi_Si–N_i(0) + e⁻", "binding_eV": {"HSE06": 0.97}}], "between_neutral_defects_in_HSE06": {"binding_eV": {"HSE06": 1.25}, "with_their_carriers_in_the_crystal": []}}, "stable_charges_in_HSE06": [2, 1, 0], "charge_transition_levels": [{"transition": "(+2/+1)", "above_valence_band_eV": {"HSE06": 0.16, "r2SCAN": -0.09, "r2SCAN_in_the_large_cell": -0.06}, "below_conduction_band_in_HSE06_eV": 0.98}, {"transition": "(+1/0)", "above_valence_band_eV": {"HSE06": 0.35, "r2SCAN": 0.14, "r2SCAN_in_the_large_cell": 0.14}, "below_conduction_band_in_HSE06_eV": 0.8}], "parts_alone": {"Bi_Si": {"stable_charges_in_HSE06": [1, 0], "charge_transition_levels": [{"transition": "(+1/0)", "above_valence_band_eV": {"HSE06": 1.1}, "below_conduction_band_in_HSE06_eV": 0.04}]}, "N_i": {"stable_charges_in_HSE06": [1, 0, -1], "charge_transition_levels": [{"transition": "(+1/0)", "above_valence_band_eV": {"HSE06": 0.5, "r2SCAN": 0.23, "r2SCAN_in_the_large_cell": 0.24}, "below_conduction_band_in_HSE06_eV": 0.65}, {"transition": "(0/-1)", "above_valence_band_eV": {"HSE06": 0.86, "r2SCAN": 0.58, "r2SCAN_in_the_large_cell": 0.57}, "below_conduction_band_in_HSE06_eV": 0.28}]}}, "states": [{"method": "HSE06, with r²SCAN's change to the finer mesh in its energy", "charge": 2, "stable_for_fermi_levels_eV": [0.0, 0.16], "net_spin_μB": 0, "structure": "One N lies between the sites, with 3 Si at 1.70 to 1.78 Å. One Bi lies 0.30 Å from a 4-fold site of Si, with 4 Si at 2.63 to 2.77 Å. Those two atoms are 3.83 Å apart.", "energy_eV": {"HSE06": -12146.237}, "of_which_Kumagai_Oba_correction_eV": 0.568, "nearest_atoms": ["N -1.30 1.30 -0.54", "Bi 1.30 -1.30 0.54", "Si -1.14 1.14 1.15", "Si -0.18 0.19 -1.27", "Si -2.50 2.50 -1.08", "Si 3.00 0.02 2.06", "Si -0.02 -3.00 2.06", "Si 2.92 -2.92 -0.93", "Si -1.19 4.01 -2.28", "Si -4.01 1.19 -2.28"], "next_state_found": {"method": "HSE06", "higher_by_eV": {"HSE06": 0.53}, "net_spin_μB": 0, "structure": "One Bi lies on a 4-fold site of Si, with 4 Si at 2.59 to 2.62 Å. One N lies between the sites, with 3 Si at 1.70 to 1.79 Å. Those two atoms are 3.37 Å apart."}}, {"method": "HSE06, with r²SCAN's change to the finer mesh in its energy", "charge": 1, "stable_for_fermi_levels_eV": [0.16, 0.35], "net_spin_μB": 1, "structure": "One N lies between the sites, with 3 Si at 1.72 to 1.75 Å. One Bi lies on a 4-fold site of Si, with 5 Si at 2.64 to 3.38 Å. Those two atoms are 3.95 Å apart. Of the host's other atoms, these have drawn apart: Si–Si from 2.36 to 3.08 Å. Its largest moments, in μB, are 0.34 on Si and 0.17 on Si.", "energy_eV": {"HSE06": -12146.073}, "of_which_Kumagai_Oba_correction_eV": 0.185, "nearest_atoms": ["N -1.35 1.35 -0.50", "Bi 1.35 -1.35 0.50", "Si -0.99 1.00 1.15", "Si -0.21 0.22 -1.16", "Si -2.53 2.53 -1.03", "Si 2.98 -0.01 2.08", "Si 0.02 -2.98 2.09", "Si 3.00 -2.99 -0.88", "Si -4.01 1.20 -2.24", "Si -1.20 4.01 -2.24"], "next_state_found": {"method": "HSE06, with r²SCAN's change to the finer mesh in its energy", "higher_by_eV": {"HSE06": 0.09}, "net_spin_μB": 1, "structure": "One N lies between the sites, with 3 Si at 1.72 to 1.77 Å. One Bi lies on a 4-fold site of Si, with 4 Si at 2.63 to 2.72 Å. Those two atoms are 3.83 Å apart. Its largest moments, in μB, are 0.46 on Si."}}, {"method": "HSE06, with r²SCAN's change to the finer mesh in its energy", "charge": 0, "stable_for_fermi_levels_eV": [0.35, 1.14], "net_spin_μB": 0, "structure": "One N lies between the sites, with 3 Si at 1.71 to 1.76 Å. One Bi lies on a 4-fold site of Si, with 4 Si at 2.61 to 2.84 Å. Those two atoms are 4.30 Å apart. Of the host's other atoms, these have drawn apart: Si–Si from 2.36 to 3.15 Å.", "energy_eV": {"HSE06": -12145.726}, "of_which_Kumagai_Oba_correction_eV": 0, "nearest_atoms": ["N 1.48 -1.49 -0.46", "Bi -1.48 1.49 0.46", "Si 2.63 -2.63 -1.00", "Si 0.99 -0.99 1.13", "Si 0.28 -0.28 -0.90", "Si -3.11 3.11 -0.79", "Si -0.09 2.99 2.13", "Si -2.98 0.09 2.13", "Si 1.22 -4.04 -2.19", "Si 4.04 -1.21 -2.19"], "next_state_found": {"method": "HSE06", "higher_by_eV": {"HSE06": 0.56}, "net_spin_μB": 0, "structure": "One N lies between the sites, with 3 Si at 1.71 to 1.77 Å. One Bi lies 0.30 Å from a 4-fold site of Si, with 4 Si at 2.63 to 2.73 Å. Those two atoms are 3.86 Å apart. Of the host's other atoms, these have drawn apart: Si–Si from 2.36 to 3.13 Å."}}], "search": {"charges_tried": [-2, -1, 0, 1, 2, 3, 4], "r2SCAN_relaxations_in_the_small_cell": 521, "r2SCAN_relaxations_in_the_main_cell": 34, "HSE06_relaxations": 12}, "host_crystal": {"lattice": "relaxed in r²SCAN", "primitive_cell_Å": ["0.0000 2.7221 -2.7221", "-2.7221 -2.7221 0.0000", "0.0000 2.7221 2.7221"], "atoms_Å": ["Si -2.0415 0.6805 -2.0416", "Si -0.6805 2.0416 2.0416"], "static_permittivity_in_r2SCAN_xx_yy_zz": [11.7, 11.7, 11.7], "supercells": {"small": {"atoms": 64, "nearest_image_Å": 10.9}, "main": {"atoms": 216, "nearest_image_Å": 16.3, "matrix": [[-3, -6, -3], [-3, 0, 3], [-3, 0, -3]], "k_point": [0.23, -0.23, -0.25]}, "large": {"atoms": 512, "nearest_image_Å": 21.8}}}, "run_times": ["search of many r²SCAN relaxations, four at a time, in the small cell, 11 runs (64 to 65 atoms): 522 to 1,368 s each on 16 vCPUs (AMD EPYC).", "r²SCAN relaxation, in the main cell, 35 runs: 70 to 475 s each on 8 vCPUs (AMD EPYC, Intel Xeon).", "HSE06 band edges, in the primitive cell (2 atoms): 7 s on 32 vCPUs (AMD EPYC).", "r²SCAN band edges, in the primitive cell, 2 runs (2 atoms): 6 to 14 s each on 32 vCPUs (AMD EPYC).", "HSE06 relaxation, in the main cell, 13 runs: 7 to 26 s each on one H100.", "r²SCAN single point, in the main cell on 2×2×2 k-points, 10 runs: 87 to 420 s each on 16 vCPUs (AMD EPYC, Intel Xeon).", "r²SCAN single point, in the main cell, 4 runs: 66 to 131 s each on 8 vCPUs (AMD EPYC).", "r²SCAN relaxation, in the large cell: 113 s on 32 vCPUs (AMD EPYC).", "r²SCAN relaxation, in the large cell, 3 runs: 9 to 16 s each on one H100."]}